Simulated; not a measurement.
{"formula": "Sc3Ni8Bi", "space_group": "P3m1", "property": "Bader charges", "method": {"name": "r²SCAN, with Bader's analysis of the density", "program": "our DFT code", "known_error": "In our tests on over 100 crystals, our DFT code's and VASP's mean charges of an element differed by 0.01 e in the median, and by about 0.3 e at most, in perchlorates, where our DFT code's match a calculation with all the electrons."}, "notes": ["Sites are numbered by element in the order of the structure's list, and are given only where an element's atoms differ by 0.05 e or more.", "A Bader charge is not an oxidation state: in a salt it's usually smaller, and in an alloy it also counts how the atoms share the space.", "Our own script averages the atoms' charges, and gives any maximum of the density on a bond between two like atoms of a non-metal or metalloid to those atoms.", "Electrons between the atoms, as in an electride, count as an atom's unless the density has a maximum there.", "The values leave out spin–orbit coupling."], "caution": "The crystal's structure or ground state is in some doubt; see the notes after the results.", "values": {"mean_charges_e": {"Sc": 1.53, "Ni": -0.56, "Bi": -0.15}, "charges_of_unlike_sites_e": {"Ni1": -0.59, "Ni2": -0.39, "Ni3": -0.62, "Ni4": -0.53}, "mean_basin_volumes_Å3": {"Sc": 10.6, "Ni": 14.0, "Bi": 21.7}}, "structure": {"cell": {"a": 4.891, "c": 7.981}, "sites": [["Sc", "1a", 0, 0, 0], ["Sc", "1a", 0, 0, 0.3763], ["Sc", "1b", "1/3", "2/3", 0.513], ["Ni", "1c", "2/3", "1/3", 0.432], ["Ni", "1c", "2/3", "1/3", 0.938], ["Ni", "3d", 0.4999, 0.5001, 0.1934], ["Ni", "3d", 0.8334, 0.1666, 0.6775], ["Bi", "1b", "1/3", "2/3", 0.8836]], "relaxed_in": "r²SCAN", "starting_structure": "a calculated one from the Alexandria database"}, "ground_state": {"method": "r²SCAN", "program": "our DFT code", "energy_above_hull_meV_per_atom": 105, "magnetic_order": "antiferromagnetic", "kind_of_order_is_decided_in_this_method": false}, "notes_on_the_results": {"notes": ["The remaining notes are on the crystal's structure and ground state.", "The magnetic order is undecided, since the lowest states are too close to rank with confidence. DFT often gives a metal weak moments that the real one lacks, so this one's may not be real."]}, "run_times": {"this_property": ["Our DFT code, r²SCAN single point with Bader charges (24 atoms, 400 k-points, spin-polarised): 3.3 min on 16 vCPUs (Intel Xeon)."]}}